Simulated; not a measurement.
{"formula": "RbLiSnSb2", "space_group": "I-4m2", "property": "Mössbauer parameters", "of": {"nucleus": "121Sb"}, "method": {"name": "r²SCAN+rVV10", "program": "dft", "known_error": "In our tests its isomer shifts missed 16 measured ones by 0.5 mm/s on average, and its quadrupole couplings missed 83 measured ones of various elements, three of them Sb's, by 10% in the median."}, "notes": ["The parameters are for atoms at rest. Velocities are for the γ ray of 37.13 keV. The coupling is eQVzz, for the ground level's tabulated quadrupole moment Q of −543 mb (Stone, IAEA, INDC(NDS)-0833, 2021).", "The isomer shift is against InSb, from the density at the nucleus by a straight line that is fitted to the measured shifts of 16 sites. In our tests that line put InSb itself at +0.47 mm/s, and not at zero. How well it ranks similar crystals hasn't been tested.", "Spin–orbit coupling is left out, which can move the gradients at and beside Sn and Sb. In our tests it moved some heavy elements' by next to nothing, and Bi's in Bi₂Se₃ by over half."], "caution": "The crystal's structure or ground state is in some doubt; see the notes after the results.", "structure": {"cell": {"a": 4.522, "c": 15.362}, "sites": [["Rb", "2a", 0, 0, 0], ["Li", "2c", 0, 0.5, 0.25], ["Sn", "2d", 0, 0.5, 0.75], ["Sb", "4e", 0, 0, 0.3661]], "relaxed_in": "r²SCAN+rVV10", "starting_structure": "a calculated one from the Alexandria database"}, "values": {"sites": {"Sb": {"isomer_shift_mm_per_s": -0.72, "quadrupole_coupling_mm_per_s": 18.91, "Vzz_1e21_V_per_m2": -43.1, "asymmetry": 0.39, "Vzz_axis": "at right angles to c"}}}, "ground_state": {"method": "r²SCAN+rVV10", "program": "dft", "energy_above_hull_meV_per_atom": 0, "magnetic_order": "none"}, "notes_on_the_results": {"notes": ["By Löwdin's projections, Sb's valence shell holds 1.71 s and 3.91 p electrons, of which the p orbital along the axis of Vzz holds 1.67 electrons, and the two across it 1.12 each on average. These counts move charge from anions to cations, so they compare only between sites with like neighbours, and to about 0.03 electron. In our tests such counts followed large changes of a gradient, but not always those of about 10%. In a few test crystals an s electron was worth about −19 mm/s of shift, and a p electron +1.", "The remaining notes are on the crystal's structure and ground state.", "The crystal's relaxation moved far from the starting structure.", "The ground state's bands, in r²SCAN+rVV10, touch or overlap only slightly, and that functional can close a real gap."]}, "run_times": {"this_property": ["r²SCAN+rVV10 single point with electric field gradients (5 atoms, 2,700 k-points): 8 s on 16 vCPUs (AMD EPYC).", "r²SCAN+rVV10 single point with electric field gradients (5 atoms, 1,200 k-points): 35 s on 4 vCPUs (Intel Xeon).", "r²SCAN+rVV10 single point (5 atoms, 576 k-points): 28 s on 4 vCPUs (Intel Xeon).", "Together these used 6.3 vCPU-minutes."]}}